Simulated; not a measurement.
{"formula": "RbZn(HSeO3)2Cl", "space_group": "P2/c", "property": "point defect", "of": {"defect": "interstitial Cl"}, "method": {"name": "HSE06 supercell at one k-point, with the atoms held where r²SCAN left them after a search in PBEsol, and corrected for its size", "program": "VASP 6.6.1, with our DFT code for the band gap and the permittivities, and pydefect 0.10.1 for the correction"}, "notes": ["Charges from +1 to −1 were calculated, in a supercell of 104 atoms whose images lie 12.3 Å apart. There, at one mean-value k-point, away from Γ, VASP relaxed twelve defect structures with PBEsol, and then, with r²SCAN, the best at each charge that the defect held. A relaxation stops, often at its first step in the second functional, once it is predicted to gain under 4 meV more in the first or 8 meV in the second, and that gain is counted. One that runs out of steps may have up to 50 meV left. The size correction (after Kumagai and Oba) uses a static permittivity of 4.5 to 8.0 by axis.", "Each charge's spin was chosen at a k-point that splits degenerate levels, and in PBEsol unless another came close there, so a higher one may be the true one. Only its likeliest places were calculated, so a lower one may have been missed. Only the nearest neighbours are listed, so longer bonds may be left out.", "The remaining notes are on the crystal's structure and ground state.", "The gap in r²SCAN is typically 20 to 30% too narrow, by our tests."], "caution": "Some of these results are doubtful; see the notes after them.", "values": {"host_band_gap_eV": 5.9, "stable_charges": [1, 0, -1], "transition_levels": [{"charges": "+1/0", "above_valence_band_eV": 1.92, "below_conduction_band_eV": 3.98}, {"charges": "0/-1", "above_valence_band_eV": 1.94, "below_conduction_band_eV": 3.96}]}, "structure": {"cell": {"a": 6.426, "b": 6.157, "c": 10.733, "beta": 103.28}, "sites": [["Rb", "2e", 0, 0.1628, 0.25], ["Zn", "2f", 0.5, 0.5605, 0.25], ["H", "4g", 0.0687, 0.341, 0.589], ["Se", "4g", 0.2954, 0.311, 0.9886], ["Cl", "2f", 0.5, 0.9338, 0.25], ["O", "4g", 0.0326, 0.2155, 0.926], ["O", "4g", 0.2463, 0.4523, 0.1157], ["O", "4g", 0.3135, 0.491, 0.3835]], "relaxed_in": "r²SCAN", "starting_structure": "a measured one from the Crystallography Open Database"}, "ground_state": {"method": "r²SCAN", "program": "our DFT code", "energy_above_hull_meV_per_atom": 0, "magnetic_order": "none"}, "notes_on_the_results": {"notes": ["VASP then ran HSE06 on three of the defect's structures and on the perfect cell, with the atoms held. Those are the states that were stable in r²SCAN or might become so, and the hybrid hasn't tested any other charge. The valence-band top is the perfect cell's highest level, moved by r²SCAN's step from its k-point to the true top, and the gap of 5.9 eV is HSE06's by our DFT code.", "As the Fermi level rises through the gap, the defect's charge goes from +1 to 0, then −1. (+1/0) lies 1.92 eV above the valence-band top and 3.98 eV below the conduction-band bottom. (0/−1) lies 1.94 eV above the valence-band top and 3.96 eV below the conduction-band bottom.", "Counting from the valence-band top, the study from r²SCAN's energies, in the same gap, has (+1/0) at 1.78 eV; (0/−1) at 1.82 eV.", "At a charge of −1, it has 1 Zn at 2.47 Å, 1 H at 2.58 Å, 1 O at 2.88 Å, 2 Se at 2.89 to 3.04 Å and 1 Rb at 3.34 Å, and one Cl atom has moved 1.3 Å away from it. At a charge of 0, with one unpaired electron and 95% of the atoms' spin on two Cl, it has 1 Cl at 2.51 Å, 1 Zn at 2.63 Å, 1 H at 2.64 Å, 1 O at 2.85 Å and 1 Se at 3.06 Å, and one Cl atom has moved 1.2 Å away from it. At a charge of +1, it has 1 Se at 2.12 Å, and one H atom has moved 0.8 Å away from it.", "At a charge of +1, HSE06 leaves a force of 0.7 eV/Å, net of any in the perfect cell, on an atom, so that state might gain up to some tenths of an eV by relaxing.", "The charge 0 is stable by only 0.01 eV, which is within this method's error, so it may not be stable at all. HSE06 often makes so wide a gap too narrow, by a few tenths of an eV or, in the widest, by over 2 eV, so levels may lie further from one edge or both than is given, and one just inside the true gap may be missed."], "on_the_method": {"known_error": "This sort of defect wasn't checked systematically, but donors' levels deeper than 0.1 eV were 0.3 eV from measured ones on average, and anion vacancies' 0.5 eV."}}, "run_times": {"this_property": ["Our DFT code, r²SCAN single point (26 atoms, 24 k-points): 14 s on 4 vCPUs (Intel Xeon).", "Our DFT code, HSE06 single point with band energies (26 atoms, 12 k-points, bands at 1 k-point): 61 s on 16 vCPUs (Intel Xeon).", "Our DFT code, r²SCAN single point with band energies (26 atoms, 48 k-points, bands at 4 k-points): 13 s on 16 vCPUs (Intel Xeon).", "Our DFT code, r²SCAN DFPT Γ-point phonons, permittivity and Born charges with their ground state (26 atoms, 24 k-points, further k-points of its own for the field's response): 77 s on 16 vCPUs (Intel Xeon).", "pydefect, finite-size charge corrections, 14 runs: 2 to 4 s each on 4 vCPUs, summing to 42 s.", "Its runs, timed or not, include those on the perfect crystal, and the semilocal search for the defect's structures."]}}